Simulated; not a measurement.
{"formula": "ZrCuP", "space_group": "P4/nmm", "property": "plasma frequency and Fermi velocity", "method": {"name": "r²SCAN", "program": "The DFT code and BoltzTraP2 26.3.1", "known_error": "In our tests on 28 metals, its plasma frequencies missed the measured ones by 13% in the median and were mostly too high, most of all in the magnets Fe and FeSn, at 1.7 and 2.6 times the measured."}, "notes": ["BoltzTraP2 interpolated the bands from 9828 irreducible k-points. The sums over the Fermi surface are at 300 K, without spin–orbit coupling. The plasma frequency is Drude's, unscreened. All electrons are taken to have one mean free path λ, which isn't calculated. Correlations that make electrons heavier are left out."], "values": {"plasma_frequency_eV": 3.14, "rms_fermi_velocity_1e5_m_per_s": 5.37, "resistivity_times_mean_free_path_1e-16_ohm_m2": 28.4, "lowest_plasma_frequency_eV": 3.0, "highest_plasma_frequency_eV": 3.2, "resistivity_times_mean_free_path_along_best_axis_1e-16_ohm_m2": 27.4, "resistivity_times_mean_free_path_along_worst_axis_1e-16_ohm_m2": 30.8}, "structure": {"origin_choice": 2, "cell": {"a": 3.648, "c": 6.703}, "sites": [["Zr", "2c", 0.25, 0.25, 0.3581], ["Cu", "2a", 0.75, 0.25, 0], ["P", "2c", 0.25, 0.25, 0.763]], "relaxed_in": "r²SCAN", "starting_structure": "a calculated one from the Alexandria database"}, "ground_state": {"method": "r²SCAN", "program": "dft", "energy_above_hull_meV_per_atom": 118, "magnetic_order": "none"}, "notes_on_the_results": {"notes": ["The plasma frequency is 3.20 eV in the ab plane and 3.00 along c, with a root mean square of 3.14. On their own k-mesh, these sums have 0.19 states per eV and atom at the Fermi level.", "The resistivity times λ is 27.4 × 10⁻¹⁶ Ω m² in the ab plane and 30.8 along c, with a harmonic mean of 28.4."]}, "run_times": {"this_property": ["r²SCAN single point with band energies, 7 runs (6 atoms, 486 k-points): from 5 s (bands at 90 k-points) to 15 s (bands at 320 k-points) on 4 vCPUs (AMD EPYC), summing to 69 s.", "r²SCAN single point with band energies, 9 runs (6 atoms, 486 k-points): from 5 s (bands at 525 k-points) to 12 s (bands at 1,966 k-points) on 16 vCPUs (AMD EPYC), summing to 84 s.", "BoltzTraP2, band interpolation and Boltzmann transport, 4 runs (6 atoms, 5 bands): from 4 s (90 irreducible k-points) to 18 s (1,365 irreducible k-points) on 4 vCPUs (AMD EPYC), summing to 31 s.", "BoltzTraP2, band interpolation and Boltzmann transport, 2 runs (6 atoms, 5 bands): 66 s (3,610 irreducible k-points) and 7.8 min (9,828 irreducible k-points) on 32 vCPUs (AMD EPYC).", "Together these used 5.2 vCPU-hours."]}}